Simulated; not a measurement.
{"formula": "Ga(IO3)3", "space_group": "P6_3", "property": "point defect", "of": {"defect": "interstitial H"}, "method": {"name": "r²SCAN supercell at one k-point, searched from several starting structures in PBEsol, corrected for its size, and set against HSE06's band edges", "program": "VASP 6.6.1, with our DFT code for the band edges and the permittivity, and pydefect 0.10.1 for the correction"}, "notes": ["Charges from +1 to −1 were calculated, in a supercell of 78 atoms whose images lie 10.6 Å apart. There, at one mean-value k-point, away from Γ, VASP relaxed eleven defect structures with PBEsol, and then, with r²SCAN, the best at each charge that the defect held. A relaxation stops, often at its first step in the second functional, once it is predicted to gain under 4 meV more in the first or 8 meV in the second, and that gain is counted. One that runs out of steps may have up to 50 meV left. The size correction (after Kumagai and Oba) uses a static permittivity of 6.7 to 8.8 by axis.", "Only its likeliest places were calculated, so a lower one may have been missed. Only the nearest neighbours are listed, so longer bonds may be left out. HSE06 often makes so wide a gap too narrow, by a few tenths of an eV or, in the widest, by over 2 eV, so levels may lie further from one edge or both than is given, and one just inside the true gap may be missed. The edges' error also passes into the formation energies of charged states, and of those with a shallow or localised carrier.", "The remaining notes are on the crystal's structure and ground state.", "The gap in r²SCAN is typically 20 to 30% too narrow, by our tests."], "values": {"host_band_gap_eV": 4.91, "stable_charges": [1, -1], "transition_levels": [{"charges": "+1/-1", "above_valence_band_eV": 3.25, "below_conduction_band_eV": 1.65}], "formation_energy_with_fermi_level_at_valence_band_top_eV": {"+1": -1.67, "0": 1.7, "-1": 4.83}, "formation_energy_with_fermi_level_in_mid_gap_eV": 0.78, "growth_for_these_energies": {"chemical_potentials_from_elements_at_0_K_eV": {"H": -1.68}, "in_equilibrium_with": ["solid Ga₂O₃ from the Materials Project", "solid GaO(OH) from the Materials Project"]}, "capture_of_a_carrier": {"charge_before": -1, "captures": "hole", "zero_phonon_line_eV": 3.14, "relaxation_energy_eV": 1.03, "mean_phonon_energy_meV": 49, "huang_rhys_factor": null, "classical_barrier_to_nonradiative_capture_eV": 1.09, "emission_peak_if_radiative_eV": 2.11, "emission_width_at_300_K_eV": 0.61}}, "structure": {"cell": {"a": 9.128, "c": 5.308}, "sites": [["Ga", "2b", "1/3", "2/3", 0], ["I", "6c", 0.0226, 0.3364, 0.642], ["O", "6c", 0.0482, 0.2207, 0.8928], ["O", "6c", 0.127, 0.5498, 0.7894], ["O", "6c", 0.1915, 0.7128, 0.2283]], "relaxed_in": "r²SCAN", "starting_structure": "a measured one from the Crystallography Open Database"}, "ground_state": {"method": "r²SCAN", "program": "our DFT code", "energy_above_hull_meV_per_atom": 0, "magnetic_order": "none"}, "notes_on_the_results": {"notes": ["Aligned by the mean electrostatic potential, HSE06's valence-band top lies 0.66 eV below r²SCAN's, and its conduction-band bottom 0.31 eV above r²SCAN's, whose gap is 3.93 eV with the supercell's settings. These values leave out spin–orbit coupling, which narrows the ground state's gap by 0.06 eV. Unless it is said below, a deep level stays put while those edges move, so its depth changes by that edge's shift.", "The level (+1/−1) takes more than one electron at once (negative U), and there the charge 0 lies 0.12 eV higher.", "At a charge of +1, it has 1 O at 1.00 Å. At a charge of −1, it has 1 O at 0.98 Å, and one I atom has moved 0.9 Å towards it.", "By these energies the crystal can't form from I₂ and O₂ at 1000 K and 1 bar (−1.06 eV for I and −1.10 eV for O), so the growth that needs the least of those gases is taken, whether or not it is the best. From H₂ gas at 1000 K and 1 bar, whatever else that would form, H⁺ costs −2.64 eV with the Fermi level at the valence-band top.", "At a charge of −1 the defect can capture a hole from the valence-band top, which frees 3.14 eV. The atoms then move, by 9.9 amu^½ Å in mass-weighted distance, and give 1.03 eV to phonons, so the emission peaks at 2.11 eV. Of that relaxation, 0.21 eV is the correction for the cell's size, mostly for the ions' polarisation beyond it. The motion and its forces are only those within the cell. By the forces that set off that motion, the phonons' mean energy is 49 meV, and so the Huang–Rhys factor is 21. That makes the band 0.53 eV wide at half its height in the cold, and 0.61 eV at 300 K. The two states' parabolas cross 1.1 eV up, which is the classical barrier to capture without light. Any error in HSE06's gap passes into these energies. This capture is at the level (0/−1), 3.14 eV above the valence-band top and 1.77 eV below the conduction-band bottom. That isn't among the levels above, since the state at a charge of 0 misses being stable by 0.12 eV where it comes nearest. In that state, with one unpaired electron and 48% of the atoms' spin on one I, it has 1 O at 0.99 Å. Stiff modes rule the phonons' mean energy, and far softer ones the atoms' motion, so that Huang–Rhys factor can't be trusted. The hole is taken from its band's edge, though by this method it first traps itself in this crystal, by 0.68 eV, which would lower the zero-phonon line by as much. In our tests in GaN, this method's emission peaks were 0.15 to 0.9 eV too low.", "In r²SCAN the lowest state at a charge of −1 came from the proton's own structure, and lies 0.92 eV below the best from the other starting structures. From +1 to that state the H stays bonded to O, and one I–O bond lengthens from 1.88 to 3.08 Å.", "H is bonded at −1 as it is at +1, so it isn't a hydride there, and the two electrons are on the host.", "Steam and hydrogen's other gaseous compounds are counted only as solids at 0 K, so in a crystal that hydrogen reduces easily the true formation energy is higher. With the Fermi level less than 1.67 eV above the valence-band top, or less than 0.07 eV below the conduction-band bottom, its energy is below zero, so it would form until it had pushed the Fermi level back."], "on_the_method": {"known_error": "This sort of defect wasn't checked systematically, but donors' levels deeper than 0.1 eV were 0.4 eV from measured ones on average, and anion vacancies' 0.6 eV; formation energies were 0.5 eV off for Schottky and Frenkel pairs, nearly all in halides, and a like calculation of neutral oxygen vacancies was 0.8 eV off."}}, "run_times": {"this_property": ["Our DFT code, r²SCAN single point (26 atoms, 45 k-points): 16 s on 4 vCPUs (AMD EPYC).", "Our DFT code, HSE06 single point with band energies (26 atoms, 16 k-points, bands at 2 k-points): 63 s on 16 vCPUs (AMD EPYC).", "Our DFT code, r²SCAN single point with band energies (26 atoms, 96 k-points, bands at 4 k-points): 23 s on 4 vCPUs (AMD EPYC).", "Our DFT code, r²SCAN DFPT Γ-point phonons, permittivity and Born charges with their ground state (26 atoms, 45 k-points, further k-points of its own for the field's response): 76 s on 16 vCPUs (AMD EPYC).", "pydefect, finite-size charge corrections, 13 runs: 2 to 3 s each on 4 vCPUs (AMD EPYC), summing to 32 s.", "Its runs, timed or not, include those on the perfect crystal, and any on an element, but not those behind its hull of competing phases."]}}